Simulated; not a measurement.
{"formula": "Na2NiAlO4", "space_group": "P2/m", "property": "magnetic ordering temperature, exchange couplings and magnons", "method": {"name": "r²SCAN+U (U = 2.4 eV on Ni) fit to collinear orders' energies, with a classical Monte Carlo", "program": "The DFT code and UppASD 6.0.2", "known_error": "On oxides and fluorides with a U it was mostly too low, and came within a quarter of the measured ordering temperature for 7 of 9 in our first test but only 1 of 11 in a second, where it gave 0.1 to 2 times the measured one, and it was far too high for a ferromagnetic iodide."}, "notes": ["These values belong to the calculated collinear order, which may well not be the real one, and another order would have others.", "The couplings are from the energies of collinear orders, with the relaxed crystal held. 20 runs were made, in cells of up to 32 atoms. The k-meshes have 75 to 135 points.", "The Curie–Weiss temperature is much rougher than an ordering temperature, and can have the wrong sign where couplings compete.", "A coupling's neighbours are the number of such pairs that an atom of its first site has, on average.", "With the same couplings, quantum spins S would have mean-field and Curie–Weiss temperatures (S + 1)/S times as large as these classical ones.", "With a U the couplings and magnons may still be too strong. Classical spins order too low, which can hide that in the temperature.", "The remaining notes are on the crystal's structure and ground state.", "In our tests on oxides, the gap in r²SCAN with a U missed measured ones by 0.5 eV on average, and was about as often too wide as too narrow.", "r²SCAN+U can choose the wrong magnetic order, or give one to a crystal that really has none."], "caution": "The crystal's structure or ground state is in some doubt; see the notes after the results.", "structure": {"cell": {"a": 5.152, "b": 2.839, "c": 5.583, "beta": 109.5}, "sites": [["Na", "1a", 0, 0, 0], ["Na", "1e", 0.5, 0.5, 0], ["Ni", "1f", 0, 0.5, 0.5], ["Al", "1g", 0.5, 0, 0.5], ["O", "2m", 0.2304, 0, 0.6845], ["O", "2n", 0.289, 0.5, 0.299]], "relaxed_in": "r²SCAN+U (U = 2.4 eV on Ni)", "starting_structure": "a calculated one from the Alexandria database"}, "values": {"curie_temperature_K": 53, "mean_field_temperature_K": 77, "curie_weiss_temperature_K": 77, "model_keeps_the_order": true, "magnon_bandwidth_meV": 77, "spin_wave_stiffness_meV_Å2": 101, "exchange_stiffness_pJ_per_m": 0.52, "mean_spins_with_what_they_induce_μB": {"Ni": 1.0}, "chief_couplings": [{"pair": "Ni–Ni", "distance_Å": 2.84, "neighbours": 2, "J_meV": 1.84}, {"pair": "Ni–Ni", "distance_Å": 5.68, "neighbours": 2, "J_meV": 0.34}, {"pair": "Ni–Ni", "distance_Å": 5.88, "neighbours": 4, "J_meV": 3.73}, {"pair": "Ni–Ni", "distance_Å": 6.26, "neighbours": 4, "J_meV": 0.13}]}, "ground_state": {"method": "r²SCAN+U", "program": "dft", "energy_above_hull_meV_per_atom": 25, "magnetic_order": "ferromagnetic", "kind_of_order_is_decided_in_this_method": false}, "notes_on_the_results": {"notes": ["They are fitted to E = −Σ J e·e over pairs of unit vectors, so a positive J favours parallel spins. There are 7 couplings, out to 6.3 Å, which take in those of longer bonds. Of the couplings, 3 are too small to tell from none, and taken as none. The fit misses the energies by 0.06 meV per spin, where those energies span 19 meV per spin.", "All of one atom's couplings add up to: Ni +19.8 meV.", "In the model this order is stable against every small turn, so no spiral, canting or other order lies lower.", "The magnons are from linear spin-wave theory without anisotropy. Their stiffness is the geometric mean of three principal values that run from 15 to 400 meV Å².", "The remaining notes are on the crystal's structure and ground state.", "The magnetic order is undecided, since the lowest states are too close to rank with confidence.", "The gap depends on the order: in r²SCAN+U and on the same k-points, another state, with opposed spins and no net moment, has a gap that is 0.12 eV wider."]}, "run_times": {"this_property": ["r²SCAN+U single point, 20 runs (spin-polarised): from 4 s (16 atoms, 120 k-points) to 30 s (32 atoms, 75 k-points) on 16 vCPUs, summing to 4.0 min.", "UppASD, classical Heisenberg Monte Carlo temperature scan with the model's ground state and spin waves (1 spin and 6 couplings per cell, supercells of some thousands of spins): 17 s on 16 vCPUs (AMD EPYC).", "Together these used 68 vCPU-minutes."]}}